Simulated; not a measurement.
{"material": "ZrO2 with Si on 3.12% of the cation sites and uncompensated vacancies on 3.12% of the O sites, stress-free", "series": ["ZrO2 with 1 Si on cation sites and n uncompensated anion vacancies, in a cell of 32 formula units, stress-free: the number n changes", "Fluorite oxides with 1 Si on cation sites and 2 uncompensated anion vacancies, in a cell of 32 formula units, stress-free: the host changes", "ZrO2 with 1 X on cation sites and 2 uncompensated anion vacancies, in a cell of 32 formula units, stress-free: the element X changes", "ZrO2 with n Si on cation sites and 2 uncompensated anion vacancies, in a cell of 32 formula units, stress-free: the number n changes"], "method": "Plane-wave PAW DFT in our DFT code, with static nuclei, in a neutral periodic cell of 32 formula units, Zr31SiO62. Structures were searched with the learned potential PET-MAD, which also proposed the steps, and relaxed on r²SCAN+rVV10's forces at the k-point (¼, ¼, ¼). Values in r²SCAN, PBEsol and LDA are each relaxed again in that functional, on its own lattice, and HSE06's are single points on the r²SCAN+rVV10 structures. Energies, gaps and charges are taken on four k-points that include Γ, after a search for lower electronic states, which also tries spin in the main method, and in the others if the gap is narrow. A gap is between the last filled and the first empty level there, a defect's included. The smooth cutoff is centred at 570 eV, or 510 eV in HSE06. The cell's edges are free and its angles held. The polar phase's long axis is a, its polar and spacer layers alternate along b, and its polar axis is c. Space groups are those of the pure oxides. The starting state was tested for a plateau by relaxing its atoms further, towards 0.001 eV/Å, and then its cell if they moved, and any fall of over 0.5 meV per formula unit was kept. The reversed states and any minimum on a route weren't tested so. The cations are in one fixed quasi-random arrangement. Coordinations are Hoppe's effective ones, with their weighted bond lengths. The dopants' and vacancies' sites aren't searched again in the reversed state, so it can differ in energy. Uniform reversal is a climbing elastic band on which the rows of anions along c are held in step, as is the ions' net shift along a and b. The atoms are otherwise free. A barrier is its top over the starting state. That top wasn't tested for a second unstable direction, so a lower way may lie beside it. The polarisation is half the charge that a reversal moves along c, by Berry phases. Those phases, and the images' and the reversed state's energies, are at (¼, ¼, ¼). The steepest slope is the field along c at which the band's own path would run downhill throughout. Nothing is relaxed in a field, so it only estimates the intrinsic coercive field. Real films switch by nuclei and moving walls, at lower fields.", "known_errors": ["The checks against measurements give mean differences, for r²SCAN+rVV10 unless another method is named. Our marks were set beforehand. A value's is in brackets, and changes between compositions or stresses have to be within 50% of their size, with 80% going the right way.", "The polarisation by the tetragonal route, against spontaneous ones inferred from Y-doped HfO2 films: 12% off on 3 values (mark 20%). This met our marks.", "That polarisation, against √3 times the remanent one of (111) HfO2 films with Ce, Y or Zr: 2.1 times as large on 5 values (mark 20%); the changes are 46% off; 2 of 2 go the right way. This missed our marks. A remanent value counts only the part of a film that is polar and switches.", "The steepest slope of a uniform reversal's energy against its polarisation, on the route where it's least, against the coercive fields along c of (111) HfO2 films with Ce, Y or Zr: 7.7 times as large on 5 values (mark 50%). This missed our marks. Films switch by nuclei and moving walls.", "Barriers have no measured values. Other dopants weren't checked, nor the effects of vacancies or strain.", "VASP's r²SCAN+rVV10 differs by 4% on 22 barriers (of 74 meV per formula unit on average).", "In undoped crystals, on 24 barriers (of 106 meV per formula unit on average), the differences from the RPA are 5% for r²SCAN+rVV10, 7% for r²SCAN, 5% for PBEsol, 9% for LDA and 12% for HSE06.", "The free path is searched twice, the second time harder, and the lower sound one is kept. ", "Our DFT code warns that the Berry phases' mesh is coarse, but 2×2×4 k-points changed 15 polarisations by 0.3% at most.", "Another quasi-random arrangement of the dopants changed 48 uniform barriers by 11% on average, and 37 meV per formula unit at most."], "starting_state": {"r²SCAN+rVV10": {"a_b_c_A": [5.268, 5.045, 5.044], "volume_per_cation_site_A3": 33.51, "by_element": {"Si": {"coordination": 5.5, "bond_A": 1.811, "bader_charge_e": 3.3}, "Zr": {"coordination": 6.4, "bond_A": 2.141, "bader_charge_e": 2.61}, "O": {"coordination": 3.3, "bond_A": 2.118, "bader_charge_e": -1.36}}, "mean_anion_shifts_from_fluorite_A": {"tetragonal_along_a": 0.381, "polar_along_c": 0.28, "antipolar_along_c": 0.289}}, "gap_eV": {"r²SCAN+rVV10": 1.25, "HSE06": 1.86}}, "uniform_reversal": {"by the tetragonal structure": {"motion": "The threefold oxygens go back through their fluorite sites, and the same layers end polar.", "barrier_meV_per_formula_unit": {"r²SCAN+rVV10": 25.1, "r²SCAN": 21.2, "PBEsol": 30.5, "LDA": 33.2, "HSE06": 20.8}, "polarisation_uC_per_cm2": {"r²SCAN+rVV10": 49.8, "r²SCAN": 47.8, "PBEsol": 51.1, "LDA": 53.2}, "steepest_slope_as_a_field_there_and_back_MV_per_cm": {"r²SCAN+rVV10": [7.5, 6.7], "r²SCAN": [6.6, 5.6], "PBEsol": [9.2, 7.3], "LDA": [10.7, 10.1]}, "reversed_state's_energy_meV_per_formula_unit": {"r²SCAN+rVV10": 15.6, "r²SCAN": 14.2, "PBEsol": 16.0, "LDA": 17.9}, "r²SCAN+rVV10": {"tetragonal_minimum": "yes", "note": "A structure on the way lies below both polar states, so they're only metastable against it.", "anions'_mean_travel_against_the_cations_A": 0.55, "effective_charge_of_an_anion_over_that_travel_e": -1.96, "images": {"charge_switched_uC_per_cm2": [0.0, 6.1, 13.7, 21.5, 30.0, 39.1, 49.2, 60.1, 70.3, 76.7, 81.8, 90.7, 99.7], "energy_meV_per_formula_unit": [0.0, 5.8, 16.6, 18.7, 12.6, 0.1, -7.3, 1.5, 16.8, 23.4, 25.2, 22.4, 15.6], "largest_force_left_eV_per_A": 0.08}}, "top": {"r²SCAN+rVV10": {"a_b_c_A": [5.255, 5.067, 5.077], "volume_per_cation_site_A3": 33.8, "by_element": {"Si": {"coordination": 4.0, "bond_A": 1.686, "bader_charge_e": 3.29}, "Zr": {"coordination": 6.2, "bond_A": 2.133, "bader_charge_e": 2.62}, "O": {"coordination": 3.1, "bond_A": 2.102, "bader_charge_e": -1.36}}, "mean_anion_shifts_from_fluorite_A": {"tetragonal_along_a": 0.345, "polar_along_c": -0.168, "antipolar_along_c": -0.152}}, "gap_eV": {"r²SCAN+rVV10": 1.33, "HSE06": 1.96}}}, "with the layers changing roles": {"motion": "The spacer layers turn polar as the polar ones turn into spacers. Halfway is the Pbcn structure, or the tetragonal one where the antipolar shift vanishes.", "barrier_meV_per_formula_unit": {"r²SCAN+rVV10": 43.6, "r²SCAN": 40.2, "PBEsol": 45.9, "HSE06": 40.2}, "polarisation_uC_per_cm2": {"r²SCAN+rVV10": 48.2, "r²SCAN": 45.9, "PBEsol": 50.1, "LDA": 52.4}, "steepest_slope_as_a_field_there_and_back_MV_per_cm": {"r²SCAN+rVV10": [9.8, 5.9], "r²SCAN": [8.9, 5.1], "PBEsol": [10.6, 4.9], "LDA": [10.0, 7.1]}, "reversed_state's_energy_meV_per_formula_unit": {"r²SCAN+rVV10": 39.1, "r²SCAN": 37.1, "PBEsol": 37.2, "LDA": 38.1}, "antipolar_shift_near_halfway_A": {"r²SCAN+rVV10": 0.0, "r²SCAN": 0.01, "PBEsol": 0.0, "LDA": 0.01}, "r²SCAN+rVV10": {"anions'_mean_travel_against_the_cations_A": 0.517, "effective_charge_of_an_anion_over_that_travel_e": -2.01, "images": {"charge_switched_uC_per_cm2": [0.0, 0.4, 0.9, 0.7, 3.4, 7.5, 13.3, 21.2, 31.9, 47.2, 65.0, 82.3, 96.4], "energy_meV_per_formula_unit": [0.0, 0.0, 0.2, 0.1, 1.8, 7.8, 19.5, 28.8, 23.7, 9.0, 25.3, 43.6, 39.1], "largest_force_left_eV_per_A": 0.08}}, "top": {"r²SCAN+rVV10": {"a_b_c_A": [5.253, 5.065, 5.072], "volume_per_cation_site_A3": 33.74, "by_element": {"Si": {"coordination": 4.6, "bond_A": 1.764, "bader_charge_e": 3.29}, "Zr": {"coordination": 6.2, "bond_A": 2.134, "bader_charge_e": 2.62}, "O": {"coordination": 3.1, "bond_A": 2.109, "bader_charge_e": -1.36}}, "mean_anion_shifts_from_fluorite_A": {"tetragonal_along_a": 0.34, "polar_along_c": -0.163, "antipolar_along_c": 0.146}}, "gap_eV": {"r²SCAN+rVV10": 1.33, "HSE06": 1.94}}}, "across the cation planes": {"motion": "The threefold oxygens go on through a plane of cations, by the Pbcm structure. That moves charge the opposite way to the other two routes.", "barrier_meV_per_formula_unit": {"r²SCAN+rVV10": 127.3, "r²SCAN": 141.8, "PBEsol": 128.1, "LDA": 119.3, "HSE06": 161.5}, "polarisation_uC_per_cm2": {"r²SCAN+rVV10": 70.6, "r²SCAN": 72.1, "PBEsol": 70.3, "LDA": 70.0}, "steepest_slope_as_a_field_there_and_back_MV_per_cm": {"r²SCAN+rVV10": [14.3, 14.0], "r²SCAN": [15.5, 13.7], "PBEsol": [14.7, 14.1], "LDA": [14.0, 14.7]}, "reversed_state's_energy_meV_per_formula_unit": {"r²SCAN+rVV10": 17.0, "r²SCAN": 14.4, "PBEsol": 16.0, "LDA": 19.9}, "r²SCAN+rVV10": {"anions'_mean_travel_against_the_cations_A": 0.737, "effective_charge_of_an_anion_over_that_travel_e": -2.07, "images": {"charge_switched_uC_per_cm2": [0.0, 13.0, 28.6, 44.4, 58.0, 71.8, 93.2, 109.4, 119.1, 126.6, 133.4, 137.2, 139.1, 141.2], "energy_meV_per_formula_unit": [0.0, 17.1, 60.6, 101.1, 121.3, 127.6, 113.6, 90.5, 70.8, 54.3, 36.8, 29.5, 19.6, 17.0], "largest_force_left_eV_per_A": 0.08}}, "top": {"r²SCAN+rVV10": {"a_b_c_A": [5.29, 5.013, 4.908], "volume_per_cation_site_A3": 32.54, "by_element": {"Si": {"coordination": 4.8, "bond_A": 1.763, "bader_charge_e": 3.28}, "Zr": {"coordination": 6.1, "bond_A": 2.135, "bader_charge_e": 2.6}, "O": {"coordination": 3.0, "bond_A": 2.102, "bader_charge_e": -1.35}}, "mean_anion_shifts_from_fluorite_A": {"tetragonal_along_a": 0.402, "polar_along_c": 0.639, "antipolar_along_c": 0.646}}, "gap_eV": {"r²SCAN+rVV10": 1.3, "HSE06": 1.9}}}}, "easiest_uniform_route": {"r²SCAN+rVV10": "by the tetragonal structure", "r²SCAN": "by the tetragonal structure", "PBEsol": "by the tetragonal structure", "LDA": "by the tetragonal structure", "HSE06": "by the tetragonal structure"}, "lowest_free_path_found": {"no_result": "PET-MAD would relax an uncompensated vacancy as a charged one, so it searched for a free path with those filled. "}, "changes": {"from": "ZrO2 with Si on 3.12% of the cation sites, stress-free", "the barrier to uniform reversal by the tetragonal structure, in meV per formula unit": {"r²SCAN+rVV10": 16.3, "r²SCAN": 15.0, "PBEsol": 16.3, "LDA": 17.1, "HSE06": 13.7, "methods_agree_on_the_sign": "yes", "note": "The other case's record lists a doubt on this."}, "the barrier to uniform reversal with the layers changing roles, in meV per formula unit": {"r²SCAN+rVV10": 26.1, "r²SCAN": 25.7, "PBEsol": 21.4, "HSE06": 23.7, "methods_agree_on_the_sign": "yes"}, "the barrier to uniform reversal across the cation planes, in meV per formula unit": {"r²SCAN+rVV10": -15.3, "r²SCAN": -12.6, "PBEsol": -20.3, "LDA": -18.8, "HSE06": -13.5, "methods_agree_on_the_sign": "yes"}, "the polarisation that reverses by the tetragonal structure, in μC/cm²": {"r²SCAN+rVV10": 2.3, "r²SCAN": 2.8, "PBEsol": 2.2, "LDA": 1.9, "methods_agree_on_the_sign": "yes"}, "the polarisation that reverses across the cation planes, in μC/cm²": {"r²SCAN+rVV10": -2.0, "r²SCAN": -2.3, "PBEsol": -1.6, "LDA": -1.5, "methods_agree_on_the_sign": "yes"}}, "r²SCAN+rVV10_structure_at_the_top_by_the_tetragonal_structure": {"cell_A": [[10.51, 0.0, 0.0], [0.0, 10.135, 0.0], [0.0, 0.0, 10.154]], "fractional_positions": {"Si": "0.9962 0.9997 0.0161", "Zr": "0.9864 0.0050 0.5332; 0.0109 0.2432 0.2723; 0.0087 0.2372 0.7884; 0.9901 0.5005 0.0284; 0.9892 0.5033 0.5264; 0.0005 0.7567 0.2673; 0.0069 0.7469 0.7804; 0.2615 0.0071 0.2842; 0.2631 0.0014 0.7808; 0.2464 0.2475 0.0348; 0.2338 0.2430 0.5336; 0.2540 0.5092 0.2804; 0.2523 0.5045 0.7787; 0.2441 0.7523 0.0265; 0.2334 0.7424 0.5311; 0.4940 0.0056 0.0315; 0.4881 0.0067 0.5298; 0.5136 0.2492 0.2799; 0.5075 0.2454 0.7808; 0.4882 0.5040 0.0328; 0.4843 0.5049 0.5301; 0.5097 0.7427 0.2835; 0.5088 0.7416 0.7801; 0.7612 0.9974 0.2754; 0.7576 0.0114 0.7832; 0.7504 0.2410 0.0163; 0.7369 0.2422 0.5281; 0.7634 0.5010 0.2801; 0.7590 0.5043 0.7779; 0.7358 0.7396 0.0306; 0.7375 0.7433 0.5312", "O": "0.1610 0.1387 0.1746; 0.1041 0.1164 0.4125; 0.1374 0.1126 0.6656; 0.0944 0.0999 0.9292; 0.0901 0.3668 0.1269; 0.1662 0.3568 0.3760; 0.0781 0.3607 0.6325; 0.1666 0.3438 0.8734; 0.1409 0.6325 0.1514; 0.1040 0.6185 0.4062; 0.1030 0.6034 0.8917; 0.0721 0.8848 0.1035; 0.1665 0.8533 0.3621; 0.0760 0.8482 0.6175; 0.1714 0.8454 0.8616; 0.4043 0.1387 0.1512; 0.3568 0.1413 0.4053; 0.3886 0.1381 0.6539; 0.3565 0.1340 0.9035; 0.3330 0.3993 0.1277; 0.4187 0.4001 0.3707; 0.3250 0.3972 0.6218; 0.4149 0.3934 0.8759; 0.3920 0.6416 0.1507; 0.3550 0.6388 0.4010; 0.3829 0.6381 0.6520; 0.3539 0.6353 0.9017; 0.3277 0.9028 0.1207; 0.4217 0.8989 0.3706; 0.3254 0.9003 0.6196; 0.4198 0.8923 0.8761; 0.6574 0.1122 0.1462; 0.6069 0.1123 0.3997; 0.6391 0.1112 0.6502; 0.6101 0.1118 0.8997; 0.5840 0.3539 0.1203; 0.6691 0.3548 0.3747; 0.5743 0.3516 0.6205; 0.6668 0.3540 0.8694; 0.6413 0.6090 0.1532; 0.6064 0.6118 0.4042; 0.6396 0.6113 0.6535; 0.6053 0.6096 0.9013; 0.5800 0.8536 0.1241; 0.6696 0.8538 0.3751; 0.5739 0.8495 0.6195; 0.6722 0.8514 0.8720; 0.9161 0.1047 0.1165; 0.8563 0.1415 0.3917; 0.8888 0.1364 0.6564; 0.8420 0.3714 0.1369; 0.9219 0.3971 0.3715; 0.8247 0.3964 0.6199; 0.9083 0.3816 0.8852; 0.8929 0.6200 0.1517; 0.8554 0.6422 0.3985; 0.8964 0.6335 0.6530; 0.8578 0.6387 0.9005; 0.8328 0.8622 0.1443; 0.9219 0.9033 0.3723; 0.8306 0.8928 0.6253; 0.9245 0.9210 0.8899"}}, "run_times": ["tighter r²SCAN+rVV10 relaxations of the phases in our DFT code, 4 runs (94 atoms): 67 to 321 s each on 8 vCPUs (AMD EPYC, Intel Xeon).", "one route's r²SCAN+rVV10 relaxations and elastic bands in our DFT code, with starts and steps from PET-MAD, 3 runs (94 atoms): 2,114 to 3,938 s each on 8 vCPUs (AMD EPYC).", "a search for paths with PET-MAD, and its r²SCAN+rVV10 saddles in our DFT code, 2 runs: 1,270 to 1,999 s each on 16 vCPUs (AMD EPYC).", "r²SCAN+rVV10 single points in our DFT code, with a search for lower electronic states and Bader charges (94 atoms): 1,856 s on 16 vCPUs (AMD EPYC).", "the phases, bands and saddle relaxed again in r²SCAN, in our DFT code, with steps from PET-MAD (94 atoms): 4,517 s on 8 vCPUs (AMD EPYC).", "tighter r²SCAN relaxations of the phases in our DFT code (94 atoms): 327 s on 8 vCPUs (Intel Xeon).", "r²SCAN single points in our DFT code, with a search for lower electronic states (94 atoms): 293 s on 16 vCPUs (Intel Xeon).", "the phases, bands and saddle relaxed again in PBEsol, in our DFT code, with steps from PET-MAD (94 atoms): 2,823 s on 8 vCPUs (AMD EPYC).", "tighter PBEsol relaxations of the phases in our DFT code (94 atoms): 270 s on 8 vCPUs (AMD EPYC).", "PBEsol single points in our DFT code, with a search for lower electronic states (94 atoms): 106 s on 16 vCPUs (AMD EPYC).", "the phases, bands and saddle relaxed again in LDA, in our DFT code, with steps from PET-MAD (94 atoms): 2,549 s on 8 vCPUs (AMD EPYC).", "tighter LDA relaxations of the phases in our DFT code (94 atoms): 171 s on 8 vCPUs (AMD EPYC).", "LDA single points in our DFT code, with a search for lower electronic states (94 atoms): 49 s on 16 vCPUs (AMD EPYC).", "HSE06 single points in our DFT code, with a search for lower electronic states (94 atoms): 179 s on one H200.", "r²SCAN+rVV10 single points in our DFT code, with a search for lower electronic states and Berry phases (94 atoms): 1,268 s on 16 vCPUs (AMD EPYC).", "r²SCAN single points in our DFT code, with a search for lower electronic states and Berry phases (94 atoms): 1,010 s on 16 vCPUs (Intel Xeon).", "PBEsol single points in our DFT code, with a search for lower electronic states and Berry phases (94 atoms): 339 s on 16 vCPUs (AMD EPYC).", "LDA single points in our DFT code, with a search for lower electronic states and Berry phases (94 atoms): 292 s on 16 vCPUs (AMD EPYC).", "HSE06 single points in our DFT code, with a search for lower electronic states (94 atoms): 33 s on one H100."]}